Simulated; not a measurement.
{"step": "CHCHCHCCHCH* + O* → CHCHCCHCCH* + OH*", "face": "Rh(100)", "about": "Part of a network of reactions for the thermal atomic layer deposition of Rh on itself. The slab was cut from the crystal at rev-vdW-DF2's lattice (a = 3.811 Å), and is 7.6 Å thick, with its lowest 60% of atoms held. In rev-vdW-DF2 its surface energy is 14% above that of the lowest face that was tried, (111). In rev-vdW-DF2's tests of this slab with Cl, CO and an adatom, a finer k-mesh than the energies' moved an energy of adsorption by up to 0.01 eV (0.6%), a wider cell (where the site was the same) by 0.007 eV (0.4%), and more held layers by 0.02 eV (1.1%), where the percentages are of those energies' mean size.", "method": "Plane-wave PAW DFT in our DFT code. rev-vdW-DF2 made the structures and vibrations, from starts that learned potentials proposed, and r²SCAN+rVV10, optB88-vdW and RPBE are single points on those structures. optB88-vdW is close kin to rev-vdW-DF2, so their agreement shows little, and RPBE has no dispersion, so it binds large fragments too weakly. A star marks what is adsorbed. Each fragment is alone in its cell on a clean face, where a film that grows is crowded and rough. Energies are electronic, with no zero-point energy unless they say so. The slab is Rh80, with its lowest 48 atoms held, in a cell of 1.16 nm² by 25 Å, with a dipole correction. Its k-mesh is 2×2 shifted for structures and 3×3 for energies, which are extrapolated from a Gaussian smearing of 0.2 eV. Each energy had a search for lower electronic states. rev-vdW-DF2's also tested for a magnet, and the other methods have spin only where it found one. Wavenumbers are with the slab held still, so by the reduced mass the stretch of a bond to one of its atoms is too low, by up to about half where that atom is much the lighter. Reactants and products are each at their lowest found, and apart, from runs that aren't among those timed here. Atoms count as bonded within 1.22 times the sum of their covalent radii plus 0.1 Å, and hollows of different stacking aren't told apart.", "search": "The learned potential PET-MAD began 18 scans and 40 guesses with the bonds half made, and refined the lowest, which it also tried at 24 other places. Another learned potential climbed from 32 copies of the lowest tops. DFT tried 3 of the lowest paths, and a lower one may exist. Moves between sites and conformers are taken to be faster than the step. One calculator jumped between all these structures, which is the likely cause of any warning on its trajectory's energy.", "known_errors": ["Against 15 barriers of small molecules on Ru, Rh, Ir and NiAl, derived from measurements (three are those of functionals that match molecular beams, one of them RPBE), the mean absolute error was 0.41 eV (46% of the mean size) in rev-vdW-DF2, 0.50 (55%) in r²SCAN+rVV10, 0.35 (39%) in optB88-vdW and 0.16 (18%) in RPBE. On average rev-vdW-DF2 put the 7 from the gas 0.56 eV (77%) too low, the 5 splittings on the surface 0.29 eV (31%) too low and the 3 recombinations 0.28 eV (22%) too high. In rev-vdW-DF2, 29 differences between them of over 0.2 eV (0.87 on average) were 58% off, and 86% had the right sign. So rev-vdW-DF2 missed our pass mark (0.2 eV and 25%, with differences under 50% off and 85% right in sign). RPBE met it. Trends between faces are barely tested. No measured case had a halogen, a precursor or a large ligand, or was on Mo or a silicide.", "A random 162 steps were searched again on PET-MAD alone, about three times as hard and from another seed. In rev-vdW-DF2 its top was over 0.1 eV lower (about 14% of a typical barrier) in 24, and that much higher in 11. Only 10 of the lower ones were converged saddles that lead to the products, and those were at most 0.5 eV lower.", "As a test of the program alone, VASP made r²SCAN+rVV10 single points on the same structures for 1099 steps of smaller fragments without spin. Its barriers differed from our DFT code's by a mean 0.004 eV (0.6% of their mean size), and by at most 0.03."], "outcome": "The top is a saddle that was converged on DFT's forces, with a negative curvature along its mode. DFT relaxations from its two sides gave the structures before and after it. Those could stop at 0.05 eV/Å, so either may be a shelf and no true minimum.", "top_above_the_reactants_eV": {"rev-vdW-DF2": 1.59, "r²SCAN+rVV10": 1.71, "optB88-vdW": 1.64, "RPBE": 1.65, "range": "0.12 eV, 7% of their mean size (0.12 eV without RPBE)"}, "reaction_energy_eV": {"rev-vdW-DF2": -0.29, "r²SCAN+rVV10": -0.3, "optB88-vdW": -0.22, "RPBE": -0.27, "range": "0.08 eV, 30% of their mean size (0.08 eV without RPBE)", "signs": "agree"}, "rates": {"about": "By transition-state theory, at kT/h over the highest in free energy of the top and the two sides, with no tunnelling, diffusion or count of equivalent paths. Where two fragments meet, a constant is per site, and is to be multiplied by both coverages. The adsorbate's atoms vibrate harmonically on a rigid slab, with imaginary modes and those under 50 cm⁻¹ raised to that, which understates the entropy of what is loosely bound.", "°C": [200, 300, 400], "forward": {"rev-vdW-DF2_zero_point_change_to_the_top_eV": -0.16, "rev-vdW-DF2_prefactor_over_the_top_at_300_°C_per_s": "4.1e+12", "log10_rate_constant_per_s": {"rev-vdW-DF2": [-2.7, 0.0, 1.9], "r²SCAN+rVV10": [-4.0, -1.1, 1.0], "optB88-vdW": [-3.3, -0.5, 1.5], "RPBE": [-3.4, -0.5, 1.5], "range": [1.3, 1.1, 0.9], "range_without_RPBE": [1.3, 1.1, 0.9]}}, "backward": {"rev-vdW-DF2_zero_point_change_to_the_top_eV": -0.12, "rev-vdW-DF2_prefactor_over_the_top_at_300_°C_per_s": "5.2e+12", "log10_rate_constant_per_s": {"rev-vdW-DF2": [-6.0, -2.7, -0.4], "r²SCAN+rVV10": [-7.5, -3.9, -1.4], "optB88-vdW": [-5.8, -2.6, -0.3], "RPBE": [-6.5, -3.1, -0.8], "range": [1.7, 1.3, 1.1], "range_without_RPBE": [1.7, 1.3, 1.1]}}}, "in_rev-vdW-DF2": {"apart": {"CHCHCHCCHCH*": "C to 2 Rh (×3); C to 1 Rh (×3)", "O*": "O to 4 Rh", "CHCHCCHCCH*": "C to 2 Rh (×4); C to 1 Rh (×2)", "OH*": "O to 2 Rh"}, "along_the_path": {"before": {"eV_against_the_top_on_the_structures_mesh": -1.23, "parting_C8–H9_Å": 1.09, "forming_H9–O12_Å": 2.54, "bonded": "C to 2 Rh (×5); C to 1 Rh; O to 2 Rh"}, "top": {"eV_against_the_top_on_the_structures_mesh": 0.0, "parting_C8–H9_Å": 1.5, "forming_H9–O12_Å": 1.2, "bonded": "C to 2 Rh (×5); C to 1 Rh; O to 2 Rh"}, "after": {"eV_against_the_top_on_the_structures_mesh": -0.65, "parting_C8–H9_Å": 2.47, "forming_H9–O12_Å": 0.98, "bonded": "C to 2 Rh (×4); C to 1 Rh (×2); O to 2 Rh"}}, "at_the_top": {"bonds_to_the_slab_Å": {"C1–Rh(s)": [2.02, 2.09], "C3–Rh(s)": [2.49], "C5–Rh(s)": [2.01, 2.05], "C6–Rh(s)": [2.42, 2.42], "C8–Rh(s)": [2.27, 2.41], "C10–Rh(s)": [1.94, 2.15], "O12–Rh(s)": [2.01, 2.02]}, "own_bonds_Å": {"C1–C3": 1.43, "C3–C5": 1.44, "C5–C6": 1.47, "C6–C8": 1.45, "C8–C10": 1.45, "H9–O12": 1.2}, "bader_charge_e": -1.19, "bader_charges_e": {"C1": -0.23, "C3": -0.06, "C5": -0.2, "C6": -0.09, "C8": -0.28, "C10": -0.22, "O12": -0.89}, "work_function_eV": {"clean": 5.37, "with_it": 4.92}, "d_band_centre_of_the_bonded_atoms_when_clean_eV": -1.69, "largest_move_of_a_slab_atom_Å": 0.36, "wavenumbers_cm-1": "1398i 122 196 225 271 314 344 355 361 387 427 463 491 552 579 608 643 717 748 790 857 944 956 969 1072 1111 1144 1177 1194 1272 1303 1354 2978 2992 3006 3040", "structure_Å": "C1 0.00 0.00 1.62; H2 -0.01 0.88 2.28; C3 -0.66 -1.19 2.05; H4 -1.38 -1.13 2.88; C5 -0.25 -2.49 1.60; C6 -0.85 -3.78 1.98; H7 -1.74 -3.84 2.61; C8 0.06 -4.90 1.82; H9 -0.03 -6.40 1.86; C10 1.41 -4.40 1.61; H11 2.19 -4.44 2.37; O12 0.01 -7.55 1.53; Rh(s) -1.40 0.14 0.09; Rh(s) 1.33 0.07 0.10; Rh(s) -1.48 -2.53 0.00; Rh(s) 1.36 -2.66 0.35; Rh(s) -1.36 -5.19 0.07; Rh(s) 1.43 -5.28 -0.12; Rh(s) -1.38 -7.91 0.12; Rh(s) 1.39 -7.95 0.09"}}, "run_times": ["a search for a fragment's poses with the learned potential PET-MAD (91 atoms): 556 s on 16 vCPUs (AMD EPYC).", "a search for a step's saddles with the learned potential PET-MAD (92 atoms): 1,871 s on 16 vCPUs (Intel Xeon).", "rev-vdW-DF2 search for a saddle and its ends in our DFT code, with the learned potential PET-MAD choosing the steps, 2 runs (92 atoms): 1,164 to 2,053 s each on 16 vCPUs (Intel Xeon).", "rev-vdW-DF2 relaxation of a slab in our DFT code (80 atoms): 67 s on 16 vCPUs (Intel Xeon).", "rev-vdW-DF2 single point on a slab in our DFT code, with a search for lower electronic states, 3 runs (80 to 92 atoms): 36 to 509 s each on 16 vCPUs (AMD EPYC).", "r²SCAN+rVV10 single point on a slab in our DFT code, with a search for lower electronic states, 2 runs (80 to 92 atoms): 157 to 178 s each on 16 vCPUs (AMD EPYC).", "optB88-vdW single point on a slab in our DFT code, with a search for lower electronic states, 2 runs (80 to 92 atoms): 129 to 263 s each on 16 vCPUs (Intel Xeon).", "RPBE single point on a slab in our DFT code, with a search for lower electronic states, 2 runs (80 to 92 atoms): 56 to 153 s each on 16 vCPUs (AMD EPYC, Intel Xeon).", "searches for saddles and their ends with a learned potential, and not DFT (92 atoms): 13 s on one shared H100.", "rev-vdW-DF2 force constants of an adsorbate by finite differences in our DFT code, 2 runs (92 atoms): 1,448 to 1,456 s each on 16 vCPUs (Intel Xeon)."]}